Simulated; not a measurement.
{"formula": "Pd2PtAl2", "space_group": "Cmc2_1", "property": "optical response and colour of a metal", "method": {"name": "r²SCAN", "program": "dft", "known_error": "In our tests on 21 metals, its reflectance near 633 nm missed the measured one by 4 percentage points in the median, but by 19 to 28 in copper, TiN and AuAl₂, and in an earlier test by 38 in VN."}, "notes": ["The spectrum is that of independent particles, without local fields or spin–orbit coupling. The free electrons' damping isn't calculated, but taken as 0.1 eV. The transitions between bands are smeared by 0.1 eV, and their lifetimes, which would smooth peaks and dips, are left out.", "A reflectance is a flat surface's at normal incidence, and the colour is that of its mirror reflection in daylight. They and ε are means over polarisations. The film is free-standing and has that mean ε, and the sunlight is AM1.5G. The sphere is far smaller than the wavelength, and a value for a range is a mean over photon energy.", "The lowest plasmon is taken as the first energy at which ε₁ rises through zero with an ε₂ under 2, or under 5 if that zero is sharp. The strongest peak of energy loss can lie far higher. Over 8 eV ε₁ often grazes zero, so the plasmon can be many eV wide, and another zero could have counted. Its energy hasn't been tested against measurement."], "values": {"unscreened_plasma_energy_of_free_electrons_eV": 4.71, "least_unscreened_plasma_energy_over_polarisations_eV": 4.29, "polarisation_of_plasmon_and_onset": "along a", "lowest_plasmon_eV": 18.4, "interband_onset_eV": null, "reflectance_percent": {"450 nm": 51, "550 nm": 54, "633 nm": 58, "650 nm": 59}, "permittivity_at_633_nm": {"ε1": -5.2, "ε2": 17}, "interband_ε2": {"0.5 eV": 75, "0.75 eV": 46, "1 eV": 30, "1.25 eV": 24, "1.5 eV": 22, "2 eV": 16, "3 eV": 10, "5 eV": 6.0}, "plasmonic_quality_−ε1/ε2_at_633_nm": 0.3, "colour_CIELAB": {"L*": 79, "a*": 2, "b*": 4, "C*": 5}, "sunlight_absorbed_by_an_opaque_piece_percent": 39, "daylight_through_a_10_nm_film_percent": 29, "width_of_hyperbolic_range_eV": 0.0, "absorption_of_a_small_sphere_in_water_um2_per_um3": {"400 to 700 nm": 20, "700 to 1350 nm": 5.4}, "mean_interband_ε2_from_800_to_2500_nm": 36}, "structure": {"cell": {"a": 4.114, "b": 13.518, "c": 5.287}, "sites": [["Pd", "4a", 0, 0.023, 0], ["Pd", "4a", 0, 0.1781, 0.3858], ["Pt", "4a", 0, 0.3798, 0.2164], ["Al", "4a", 0, 0.2074, 0.9046], ["Al", "4a", 0, 0.4276, 0.7424]], "relaxed_in": "r²SCAN", "starting_structure": "a calculated one from the Alexandria database"}, "ground_state": {"method": "r²SCAN", "program": "dft", "energy_above_hull_meV_per_atom": 74, "magnetic_order": "none"}, "notes_on_the_results": {"notes": ["The free electrons' plasma energy is 4.71 eV (5.3 along a, 4.3 along b and 4.5 along c). The plasmon is given for light polarised along a, where the crystal conducts best. That polarisation's ε₁ first rises through zero at 2.46 eV, but with an ε₂ of 13 that is too damped to count as a plasmon. The lowest zero that is sharp, or has little loss, is the plasmon at 18.40 eV.", "For light polarised along a, the ε₂ of the transitions between bands is already over 1 at 0.3 eV, the lowest energy that is looked at, so no onset is given. A clear window, in which it stays under 1 just above the plasmon, is looked for only where the plasmon lies under 5 eV.", "At 633 nm, depending on the polarisation, it reflects 57% along a, 58% along b and 60% along c, a contrast of 3 points.", "The absorption of a small sphere of it in water has no strong, clear peak between 0.5 and 5 eV, but rises to 60 μm² per μm³ by 5 eV. The sphere's plasmon needs ε₁ near −3.5 and a small ε₂.", "From 4.31 eV to 4.85 eV, ε₁ is negative for one polarisation and positive for another, and that is the widest of several such stretches. But to count as hyperbolic it has to be larger in size than ε₂ in both, and no such range is 0.05 eV wide. Within that stretch it comes nearest at 4.38 eV, where ε is −0.29 + 6.6i along a, 0.26 + 6.2i along b and 0.17 + 6.5i along c."]}, "run_times": {"this_property": ["r²SCAN single point with independent-particle optics (10 atoms, 384 k-points, 138 bands, k·p interpolation between the k-points): 2.4 min on 4 vCPUs (AMD EPYC)."]}}